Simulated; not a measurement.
{"formula": "FeSeO4", "space_group": "Pnma", "property": "magnetic ground state among collinear orders", "method": {"name": "r²SCAN+U (U = 2.5 eV on Fe)", "program": "dft", "known_error": "On oxides and halides with a U in our tests, it told rightly whether a magnet has a net moment or is an antiferromagnet in 158 of 184, missed measured ordered moments by 0.3 μB on average, and gave an order to 10 of 11 that really have none. Its competing phases and elements may have used any of our builds. Put on one zero, their energies agreed within 0.13 meV per atom in nine of ten, but about one magnetic run in fifty ended in another state."}, "notes": ["The moments are spins alone, and a site's is that within a sphere whose radius is about 0.4 of its atom's shortest bond.", "In our tests on oxides, the gap in r²SCAN with a U missed measured ones by 0.5 eV on average, and was about as often too wide as too narrow."], "caution": "Some of these results are doubtful; see the notes after them.", "structure": {"cell": {"a": 9.181, "b": 6.833, "c": 4.959}, "sites": [["Fe", "4a", 0, 0, 0], ["Se", "4c", 0.1796, 0.25, 0.4762], ["O", "4c", 0.1194, 0.25, 0.7909], ["O", "4c", 0.361, 0.25, 0.4524], ["O", "8d", 0.125, 0.0484, 0.3295]], "relaxed_in": "r²SCAN+U (U = 2.5 eV on Fe)", "starting_structure": "a guess, made by putting other elements into another crystal's structure, and relaxing or resizing it with learned potentials"}, "values": {"magnetic_order": "antiferromagnetic", "kind_of_order_is_decided_in_this_method": true, "net_moment_μB_per_formula_unit": 0.0, "site_moments_μB": {"Fe": [3.43, -3.43]}, "list_of_orders": [{"order": "the ground state's order (spins opposed in all of the Fe–Fe pairs at 3.42 Å, none at 4.96 Å and none at 5.22 Å)", "energy_meV_per_magnetic_atom": -9.9}, {"order": "spins opposed in all of the Fe–Fe pairs at 3.42 Å, none at 4.96 Å and half at 5.22 Å", "energy_meV_per_magnetic_atom": -7.9}, {"order": "spins opposed in half of the Fe–Fe pairs at 3.42 Å, all at 4.96 Å and half at 5.22 Å", "energy_meV_per_magnetic_atom": -6.4}, {"order": "spins opposed in all of the Fe–Fe pairs at 3.42 Å, none at 4.96 Å and all at 5.22 Å", "energy_meV_per_magnetic_atom": -5.8}, {"order": "parallel spins", "energy_meV_per_magnetic_atom": 0}]}, "ground_state": {"method": "r²SCAN+U", "program": "dft", "energy_above_hull_meV_per_atom": 76}, "notes_on_the_results": {"notes": ["By their coarse meshes of k-points, the list's energies can be several meV off.", "Spins are opposed in all of the Fe–Fe pairs at 3.42 Å. The spins form alternating (010) layers, 3.4 Å apart.", "This is the lowest state found from 16 collinear starts. The list's distances and energies, per Fe, are from rougher runs with fewer k-points, on the structure relaxed from parallel spins. With the full k-points, and relaxed only where that promised a gain, this state lies 9.9 meV per Fe below parallel spins. Relaxing this order promised next to no gain, so its structure is the one to which the parallel start relaxed. The list leaves out further states, from −5.4 up.", "The electrons with a U may settle in several states, and this is the lowest that a search found in this cell."]}}